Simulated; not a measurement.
{"formula": "NbGaAl", "space_group": "Cmcm", "property": "optical response and colour of a metal", "method": {"name": "r²SCAN", "program": "dft", "known_error": "In our tests on 21 metals, its reflectance near 633 nm missed the measured one by 4 percentage points in the median, but by 19 to 28 in copper, TiN and AuAl₂, and in an earlier test by 38 in VN."}, "notes": ["The spectrum is that of independent particles, without local fields or spin–orbit coupling. The free electrons' damping isn't calculated, but taken as 0.1 eV. The transitions between bands are smeared by 0.1 eV, and their lifetimes, which would smooth peaks and dips, are left out.", "A reflectance is a flat surface's at normal incidence, and the colour is that of its mirror reflection in daylight. They and ε are means over polarisations. The film is free-standing and has that mean ε, and the sunlight is AM1.5G. The sphere is far smaller than the wavelength, and a value for a range is a mean over photon energy.", "The lowest plasmon is taken as the first energy at which ε₁ rises through zero with an ε₂ under 2, or under 5 if that zero is sharp. The strongest peak of energy loss can lie far higher. Over 8 eV ε₁ often grazes zero, so the plasmon can be many eV wide, and another zero could have counted. Its energy hasn't been tested against measurement."], "structure": {"cell": {"a": 3.851, "b": 13.502, "c": 3.744}, "sites": [["Nb", "4c", 0, 0.0889, 0.25], ["Ga", "4c", 0, 0.4259, 0.25], ["Al", "4c", 0, 0.7503, 0.25]], "relaxed_in": "r²SCAN", "starting_structure": "a calculated one from the Alexandria database"}, "values": {"unscreened_plasma_energy_of_free_electrons_eV": 4.27, "least_unscreened_plasma_energy_over_polarisations_eV": 3.26, "polarisation_of_plasmon_and_onset": "along c", "lowest_plasmon_eV": 17.71, "interband_onset_eV": null, "reflectance_percent": {"450 nm": 44, "550 nm": 46, "633 nm": 47, "650 nm": 47}, "permittivity_at_633_nm": {"ε1": 6.9, "ε2": 17}, "interband_ε2": {"0.5 eV": 34, "0.75 eV": 27, "1 eV": 22, "1.25 eV": 17, "1.5 eV": 18, "2 eV": 16, "3 eV": 17, "5 eV": 17}, "colour_CIELAB": {"L*": 74, "a*": 1, "b*": 2, "C*": 2}, "sunlight_absorbed_by_an_opaque_piece_percent": 49, "daylight_through_a_10_nm_film_percent": 27, "width_of_hyperbolic_range_eV": 0.0, "absorption_of_a_small_sphere_in_water_um2_per_um3": {"400 to 700 nm": 12, "700 to 1350 nm": 5.9}, "mean_interband_ε2_from_800_to_2500_nm": 22}, "ground_state": {"method": "r²SCAN", "program": "dft", "energy_above_hull_meV_per_atom": 74, "magnetic_order": "none"}, "notes_on_the_results": {"notes": ["The free electrons' plasma energy is 4.27 eV (3.8 along a, 3.3 along b and 5.4 along c). The plasmon is given for light polarised along c, where the crystal conducts best. That polarisation's ε₁ first rises through zero at 1.76 eV, but with an ε₂ of 16 that is too damped to count as a plasmon. The lowest zero that is sharp, or has little loss, is the plasmon at 17.71 eV.", "Up to 8 eV, the mean ε₂ of the transitions between bands has a local peak of 19 at 4.7 eV. For light polarised along c, the ε₂ of the transitions between bands is already over 1 at 0.3 eV, the lowest energy that is looked at, so no onset is given. A clear window, in which it stays under 1 just above the plasmon, is looked for only where the plasmon lies under 5 eV.", "At 633 nm, by axis, ε is 12 + 12i along a, 9.3 + 22i along b and −0.36 + 16i along c. Depending on the polarisation, it reflects 41% along a, 51% along b and 51% along c, a contrast of 10 points.", "Between 0.5 and 5 eV, a small sphere of it in water absorbs with its most prominent peak at 3.69 eV, where its cross-section for each volume is 24 μm² per μm³ and ε is −0.14 + 8.3i for the polarisation that absorbs most. By 5 eV that cross-section has risen further, to 30. The sphere's plasmon needs ε₁ near −3.5 and a small ε₂.", "From 0.61 eV to 1.76 eV, ε₁ is negative for one polarisation and positive for another, and that is the widest of several such stretches. But to count as hyperbolic it has to be larger in size than ε₂ in both, and no such range is 0.05 eV wide. Within that stretch it comes nearest at 1.17 eV, where ε is 4.6 + 16i along a, 12 + 19i along b and −12 + 19i along c."]}, "run_times": {"this_property": ["r²SCAN single point with independent-particle optics (6 atoms, 576 k-points, 288-point k-mesh for the optics, 70 bands, k·p interpolation between the k-points): 44 s on 4 vCPUs (AMD EPYC)."]}}